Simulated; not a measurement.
{"material": "amorphous Sn₅₈In₁₉Si₁₃Ga₁₀ oxide", "family": "amorphous oxide semiconductors", "design": {"base": "Sn", "second": "Si", "second_percent": 13, "third": "Ga", "third_percent": 10, "fourth": "In", "fourth_percent": 19}, "nominal_atomic_percent": {"Ga": 3.5, "In": 6.65, "O": 64.97, "Si": 4.55, "Sn": 20.32}, "method": "One cell of this glass, which learned potentials quenched from the melt and DFT then relaxed. One cell's values scatter about the glass's. Springs kept the hot anions from pairing. So fast a quench leaves more disorder than a real glass has, and the composition may really crystallise or unmix. VASP then calculated the cells in r²SCAN+rVV10 at one k-point, without spin. A cell counts as relaxed if no force is over 0.15 eV/Å. A learned potential proposes how the ions follow a strain or a field, and directions in which it slides are pinned. That can leave one cell's modulus a fifth too high. The moduli are Voigt's averages, an upper bound. Neighbours are counted within 1.32 times the cation's usual distance to its three nearest anions, and their means are over the cations. The mean bond length averages each kind of bond's median. The formation energy is from the elements' crystals and molecules, whose runs had their own cutoff and k-meshes, with no correction. The electrons' responses are plain r²SCAN's. The spectrum is of independent electrons on a finer mesh, with the empty bands raised by HSE06's shift. Tauc's line is fitted where α is 30,000 to 200,000 per cm, and no gap is given where it ends well below the cells' lowest transitions. The index is at 633 nm, from ε∞ in a finite field, with that spectrum's dispersion.", "check_against_measurements": {"summary": "Against measurements on dense films and bulk glasses of oxides and oxynitrides, this method's mean error, and its root-mean-square error in a change, were: density 1% low and 5% (45 cases); Young's modulus 18% low and 21% (29 cases); index 1% high and 3% (34 cases); dielectric constant κ 3% low and 37% (76 cases); Tauc gap 13% low and 23% (31 cases, and 1 with no value). Over amorphous materials of all sorts, they were 1% high and 2% for 50 bond lengths, and 1% high and 13% for 53 coordination numbers. No formation energy or thermal conductivity was compared.", "properties": {"density": {"bar": "met", "least_change_taken_as_resolved": "12%"}, "Young's modulus": {"bar": "missed, with an error in a change of 21% (23% among films), against a bar of 11% and 64% for predicting no change", "least_change_taken_as_resolved": "26%"}, "refractive index": {"bar": "missed, with an error in a change of 4.1% among films, against a bar of 3.5% and 19% for predicting no change", "least_change_taken_as_resolved": "7%"}, "dielectric constant κ": {"bar": "missed, with an error in a change of 37% (45% among films), against a bar of 15% and 90% for predicting no change", "least_change_taken_as_resolved": "57%"}, "mean bond length": {"bar": "missed, with an error in a change of 2.7% among films, against a bar of 2% and 22% for predicting no change", "least_change_taken_as_resolved": "4%"}, "mean coordination number": {"bar": "missed, with an error in a change of 13% (15% among films), against a bar of 10% and 69% for predicting no change", "least_change_taken_as_resolved": "17%"}}}, "atoms_in_the_cell": {"Ga": 3, "In": 7, "O": 65, "Si": 5, "Sn": 20}, "density_g_per_cm3": 5.786, "youngs_modulus_gpa": 120.472, "mean_coordination": 5.429, "mean_bond_length_angstrom": 2.026, "formation_energy_ev_per_atom": -1.933, "bulk_modulus_gpa": 104.521, "shear_modulus_gpa": 46.056, "failures": [], "structure_from_the_learned_potential": {"cubic_cell_side_angstrom": 10.97, "positions_angstrom": {"Ga": [[3.595, 9.215, 1.863], [2.205, 6.43, 3.041], [9.923, 6.253, 0.032]], "In": [[5.697, 7.838, 7.071], [10.943, 4.843, 6.964], [5.486, 10.427, 10.193], [5.495, 7.217, 3.254], [0.003, 7.785, 4.967], [5.539, 10.642, 4.231], [1.616, 3.29, 2.244]], "O": [[10.443, 7.519, 2.953], [0.668, 10.256, 0.162], [6.675, 6.473, 10.641], [1.703, 8.912, 5.533], [2.163, 10.535, 2.368], [5.047, 4.134, 0.649], [7.707, 10.53, 3.95], [0.36, 0.337, 6.076], [7.346, 8.19, 2.439], [2.876, 9.961, 7.932], [5.357, 8.417, 9.4], [3.289, 2.069, 1.618], [10.966, 4.748, 10.67], [3.68, 10.211, 0.262], [9.453, 9.736, 1.262], [4.526, 9.003, 3.414], [5.771, 0.035, 2.11], [10.813, 3.807, 3.12], [2.684, 1.548, 7.082], [9.577, 1.586, 4.14], [9.504, 9.016, 5.905], [9.298, 6.791, 9.416], [2.591, 4.156, 10.273], [1.936, 7.01, 9.112], [5.426, 1.552, 10.734], [7.466, 10.867, 0.051], [7.736, 4.168, 10.197], [0.32, 7.378, 0.43], [4.198, 6.062, 10.131], [0.415, 9.305, 8.228], [5.43, 2.074, 3.803], [3.563, 0.249, 4.931], [5.736, 1.719, 6.318], [9.052, 6.18, 4.837], [2.109, 5.273, 1.619], [6.214, 6.91, 5.207], [7.529, 2.094, 8.478], [9.254, 1.769, 10.923], [10.915, 9.993, 3.7], [0.801, 2.064, 0.778], [8.024, 0.36, 6.588], [8.742, 9.593, 9.125], [0.075, 6.987, 7.001], [7.123, 2.814, 1.46], [4.806, 7.815, 1.037], [4.303, 3.827, 5.531], [8.813, 4.884, 7.376], [5.715, 0.242, 8.253], [2.145, 8.026, 2.151], [1.266, 1.874, 3.921], [10.766, 3.298, 5.747], [0.599, 3.359, 8.428], [4.542, 3.567, 8.903], [2.21, 4.716, 7.085], [1.477, 6.09, 4.7], [6.98, 3.785, 5.178], [3.653, 7.193, 6.765], [2.244, 1.338, 9.542], [7.781, 7.45, 7.477], [10.609, 0.938, 9.043], [8.844, 5.667, 1.337], [6.788, 5.609, 2.818], [5.436, 9.718, 6.147], [3.872, 5.989, 3.731], [6.122, 5.605, 7.595]], "Si": [[4.222, 4.415, 10.241], [10.773, 2.677, 4.294], [6.898, 1.099, 7.406], [5.23, 7.268, 10.552], [5.608, 2.974, 5.165]], "Sn": [[1.945, 8.124, 7.473], [3.302, 5.548, 5.641], [0.372, 9.052, 1.847], [4.15, 0.127, 6.866], [7.641, 10.142, 2.002], [10.847, 2.746, 10.138], [8.6, 6.717, 3.013], [7.68, 5.75, 8.84], [1.639, 10.87, 4.45], [9.379, 10.893, 5.173], [6.992, 4.823, 1.018], [9.565, 8.343, 7.855], [2.644, 3.143, 8.301], [1.711, 5.989, 10.716], [2.221, 0.638, 0.499], [7.484, 5.531, 5.945], [9.691, 10.686, 10.412], [1.165, 0.254, 7.954], [7.344, 2.122, 10.434], [5.267, 2.018, 1.774]]}}, "structure_relaxed_by_dft": {"cubic_cell_side_angstrom": 10.944, "positions_angstrom": {"Ga": [[3.597, 9.2, 1.859], [2.193, 6.407, 3.034], [9.897, 6.257, 0.034]], "In": [[5.676, 7.827, 7.062], [10.915, 4.826, 6.946], [5.467, 10.4, 10.162], [5.476, 7.187, 3.25], [0.003, 7.75, 4.962], [5.521, 10.608, 4.225], [1.624, 3.287, 2.237]], "O": [[10.422, 7.487, 2.941], [0.662, 10.242, 0.162], [6.666, 6.456, 10.63], [1.698, 8.897, 5.514], [2.165, 10.518, 2.361], [5.039, 4.133, 0.655], [7.688, 10.497, 3.932], [0.356, 0.342, 6.061], [7.331, 8.152, 2.438], [2.872, 9.939, 7.911], [5.354, 8.395, 9.365], [3.282, 2.067, 1.61], [10.941, 4.758, 10.605], [3.662, 10.179, 0.239], [9.42, 9.678, 1.242], [4.499, 8.966, 3.435], [5.737, 0.017, 2.099], [10.784, 3.824, 3.094], [2.685, 1.555, 7.052], [9.539, 1.578, 4.096], [9.485, 8.992, 5.884], [9.265, 6.807, 9.395], [2.584, 4.152, 10.238], [1.987, 7.043, 9.116], [5.402, 1.551, 10.702], [7.44, 10.836, 0.054], [7.731, 4.153, 10.174], [0.324, 7.387, 0.415], [4.193, 6.051, 10.113], [0.403, 9.296, 8.222], [5.41, 2.078, 3.79], [3.551, 0.256, 4.922], [5.74, 1.701, 6.292], [9.032, 6.166, 4.846], [2.103, 5.262, 1.601], [6.175, 6.869, 5.205], [7.532, 2.083, 8.461], [9.228, 1.757, 10.915], [10.879, 9.972, 3.678], [0.804, 2.08, 0.761], [8.023, 0.338, 6.576], [8.692, 9.583, 9.093], [0.081, 6.971, 7.009], [7.111, 2.794, 1.466], [4.807, 7.809, 1.039], [4.315, 3.823, 5.555], [8.796, 4.867, 7.38], [5.7, 0.246, 8.233], [2.14, 8.007, 2.145], [1.253, 1.882, 3.908], [10.697, 3.294, 5.725], [0.596, 3.337, 8.398], [4.546, 3.552, 8.878], [2.207, 4.707, 7.07], [1.473, 6.071, 4.704], [6.992, 3.761, 5.177], [3.641, 7.179, 6.756], [2.252, 1.331, 9.508], [7.755, 7.433, 7.442], [10.573, 0.943, 9.016], [8.835, 5.634, 1.341], [6.77, 5.575, 2.826], [5.419, 9.69, 6.137], [3.863, 5.94, 3.716], [6.093, 5.586, 7.602]], "Si": [[4.219, 4.404, 10.212], [10.724, 2.686, 4.264], [6.896, 1.087, 7.386], [5.225, 7.255, 10.526], [5.608, 2.963, 5.155]], "Sn": [[1.934, 8.115, 7.459], [3.308, 5.536, 5.634], [0.368, 9.03, 1.836], [4.142, 0.132, 6.851], [7.615, 10.097, 1.991], [10.798, 2.753, 10.112], [8.586, 6.678, 3.016], [7.661, 5.742, 8.83], [1.632, 10.854, 4.432], [9.362, 10.868, 5.147], [6.983, 4.798, 1.023], [9.532, 8.331, 7.834], [2.641, 3.138, 8.282], [1.714, 5.99, 10.687], [2.216, 0.641, 0.491], [7.463, 5.511, 5.95], [9.669, 10.655, 10.379], [1.161, 0.264, 7.934], [7.324, 2.113, 10.413], [5.251, 2.007, 1.769]]}}, "run_times": ["melt and quench on the learned potential PET-MAD-S 1.6 (with VASP's single points, to correct its pressure), 6 runs (97 to 100 atoms): 1,685 to 6,148 s each on 16 vCPUs (AMD EPYC, Intel Xeon).", "r²SCAN+rVV10 relaxation in VASP, 6 runs (97 to 100 atoms): 758 to 4,606 s each on 16 vCPUs (AMD EPYC).", "r²SCAN response to a field in VASP, 4 runs (97 to 100 atoms): 1,121 to 2,218 s each on 16 vCPUs (AMD EPYC, Intel Xeon).", "r²SCAN+rVV10 force constants in VASP, 4 runs (97 to 100 atoms): 1,353 to 1,971 s each on 16 vCPUs (AMD EPYC, Intel Xeon).", "r²SCAN+rVV10 elastic constants in VASP, 6 runs (97 to 100 atoms): 2,334 to 4,338 s each on 16 vCPUs (AMD EPYC, Intel Xeon).", "HSE06 levels in VASP, 4 runs (97 to 100 atoms): 172 to 336 s each on 16 vCPUs (AMD EPYC).", "r²SCAN optical spectrum in VASP, 4 runs (97 to 100 atoms): 1,210 to 2,647 s each on 16 vCPUs (AMD EPYC, Intel Xeon)."]}